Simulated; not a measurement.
{"formula": "RbPuO3(SeO3)", "space_group": "P1", "property": "orbital make-up of the electronic states", "method": {"name": "r²SCAN+U (U = 1 eV on Pu), with Löwdin's projections of the states", "program": "dft", "known_error": "We haven't tested it with a U on an f shell, and without a U another choice of orbitals often changes a share by 10 to 60% of itself, and typically moves a centre by 0.1 eV, or by 0.3 for an early metal's d and 0.7 for a metal's p."}, "notes": ["The DFT code projects the states on free atoms' orbitals, made orthogonal by Löwdin's method, and our own script averages over energy, so counts and shares are approximate.", "A shell's centre is the mean energy of the middle 80% of its filled states, over all its element's atoms, and its marks are the means around their 10% and 90% points. Its count includes its share of the bonds, so a formally empty shell has one too.", "What a shell has below the lowest energy that is counted, as in the 2s bands of N, O and F, is left out, so its count can be short.", "Energies are from the valence-band top, and states are counted down to −12 eV, or −17 for Rb 4p. A shell may have gaps between its marks, so its centre is a mean and needn't be a level. Weight in a distant band can pull a mark far out, and the centre too.", "The U lowers the filled states of the shell that it acts on and raises the empty ones, so these figures depend on its size.", "In reality the 5f states of Pu are much changed by spin–orbit coupling and by correlation, which are left out, so their figures are only a rough guide.", "The shares of the highest filled and the lowest empty state are means over any states that are degenerate with them. Those within 0.3 eV can differ, since a flatter band nearby can outweigh that state.", "The rest of the states lies in shells that aren't named, such as most elements' outer s, or in no orbital, as between the atoms. Most metals' empty p shells aren't projected on, so their neighbours' counts and shares take in part of that weight.", "The d shell of Pu is wide enough to take in part of the neighbours' states, so its weight in the filled states can be too high.", "These states are calculated without spin–orbit coupling, which would split Rb 4p and Se 4p.", "The remaining notes are on the crystal's structure and ground state.", "With spin–orbit coupling a gap in r²SCAN+U is usually too narrow, so it needn't be nearer the real one than the gap without.", "r²SCAN+U can choose the wrong magnetic order, or give one to a crystal that really has none."], "caution": "The crystal's structure or ground state is in some doubt; see the notes after the results.", "values": {"filled_shells": {"Rb 4p": {"electrons_per_atom": 6.0, "centre_eV": -8.45, "lower_mark_eV": -8.5, "upper_mark_eV": -8.4}, "Pu 6d": {"electrons_per_atom": 1.6, "centre_eV": -3.51, "lower_mark_eV": -5.4, "upper_mark_eV": -1.9}, "Pu 5f": {"electrons_per_atom": 4.8, "centre_eV": -1.87, "lower_mark_eV": -3.3, "upper_mark_eV": -0.5}, "Se 4p": {"electrons_per_atom": 2.1, "centre_eV": -4.63, "lower_mark_eV": -5.6, "upper_mark_eV": -1.3}, "O 2p": {"electrons_per_atom": 4.5, "centre_eV": -2.38, "lower_mark_eV": -4.9, "upper_mark_eV": -0.6}}, "shares_within_0.3_eV_of_the_valence_band_top_percent": {"O 2p": 70, "Pu 5f": 16, "Se 4p": 4, "the rest": 10}, "shares_within_0.3_eV_of_the_conduction_band_bottom_percent": {"Pu 5f": 75, "O 2p": 20, "Pu 6d": 1, "Se 4p": 1, "the rest": 3}, "shares_of_the_highest_filled_state_percent": {"O 2p": 70, "Pu 5f": 13, "Se 4p": 5, "Pu 6d": 1, "the rest": 12}, "shares_of_the_lowest_empty_state_percent": {"Pu 5f": 70, "O 2p": 21, "Se 4p": 3, "Pu 6d": 2, "the rest": 4}, "other_spins_edge_below_the_valence_band_top_eV": 0.09, "other_spins_edge_above_the_conduction_band_bottom_eV": 0.23, "top_and_bottom_have_opposite_spins": true}, "structure": {"cell": {"a": 5.86, "b": 5.634, "c": 6.185, "alpha": 88.97, "beta": 60.08, "gamma": 89.7}, "sites": [["Rb", "1a", 0, 0, 0], ["Pu", "1a", 0.6585, 0.5231, 0.6698], ["Se", "1a", 0.2599, 0.5391, 0.4184], ["O", "1a", 0.0252, 0.7143, 0.3925], ["O", "1a", 0.034, 0.3621, 0.6564], ["O", "1a", 0.366, 0.719, 0.5688], ["O", "1a", 0.4039, 0.3304, 0.9178], ["O", "1a", 0.6208, 0.7394, 0.8917], ["O", "1a", 0.7059, 0.3234, 0.4312]], "relaxed_in": "r²SCAN+U (U = 1 eV on Pu)", "starting_structure": "a calculated one from the Alexandria database"}, "ground_state": {"method": "r²SCAN+U", "program": "dft", "energy_above_hull_meV_per_atom": 205, "magnetic_order": "ferromagnetic", "kind_of_order_is_decided_in_this_method": false}, "notes_on_the_results": {"notes": ["The highest energy at which Rb 4p holds most of the states is −8.34 eV, and the next band begins 2.85 eV above that.", "The remaining notes are on the crystal's structure and ground state.", "The ground state's moments on plutonium are the spins alone, without the orbital moments that spin–orbit coupling brings. The real moments on plutonium, and their order, may be quite different, or they may vanish.", "The magnetic order is undecided, since the lowest states are too close to rank with confidence.", "The gap depends on the order: in r²SCAN+U and on the same k-points, another state, with opposed spins and no net moment, has a gap that is 0.06 eV wider.", "The electrons with a U may settle in several states, and this is the lowest that a search found in this cell."]}, "run_times": {"this_property": ["r²SCAN+U single point with density of states (9 atoms, 5×5×5 k-mesh, 1,210-point k-mesh for the density of states, spin-polarised): 2.8 min on 16 vCPUs (Intel Xeon)."]}}